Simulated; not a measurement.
{"formula": "YRuRhGe2", "space_group": "I-4m2", "property": "plasma frequency and Fermi velocity", "method": {"name": "r²SCAN", "program": "The DFT code and BoltzTraP2 26.3.1", "known_error": "In our tests on 28 metals, its plasma frequencies missed the measured ones by 13% in the median and were mostly too high, most of all in the magnets Fe and FeSn, at 1.7 and 2.6 times the measured."}, "notes": ["BoltzTraP2 interpolated the bands from 210 irreducible k-points. The sums over the Fermi surface are at 300 K, without spin–orbit coupling. The plasma frequency is Drude's, unscreened. All electrons are taken to have one mean free path λ, which isn't calculated. Correlations that make electrons heavier are left out."], "values": {"plasma_frequency_eV": 4.75, "rms_fermi_velocity_1e5_m_per_s": 6.62, "resistivity_times_mean_free_path_1e-16_ohm_m2": 14.8, "lowest_plasma_frequency_eV": 3.99, "highest_plasma_frequency_eV": 5.99, "resistivity_times_mean_free_path_along_best_axis_1e-16_ohm_m2": 9.43, "resistivity_times_mean_free_path_along_worst_axis_1e-16_ohm_m2": 20.6}, "structure": {"cell": {"a": 4.175, "c": 10.04}, "sites": [["Y", "2a", 0, 0, 0], ["Ru", "2c", 0, 0.5, 0.25], ["Rh", "2d", 0, 0.5, 0.75], ["Ge", "4e", 0, 0, 0.3734]], "relaxed_in": "r²SCAN", "starting_structure": "a calculated one from the Open Quantum Materials Database"}, "ground_state": {"method": "r²SCAN", "program": "dft", "energy_above_hull_meV_per_atom": 0, "magnetic_order": "none"}, "notes_on_the_results": {"notes": ["The plasma frequency is 3.99 eV in the ab plane and 5.99 along c, with a root mean square of 4.75. On their own k-mesh, these sums have 0.34 states per eV and atom at the Fermi level.", "The resistivity times λ is 20.6 × 10⁻¹⁶ Ω m² in the ab plane and 9.43 along c, with a harmonic mean of 14.8."]}, "run_times": {"this_property": ["r²SCAN single point with band energies, 3 runs (5 atoms, 512 k-points): from 12 s (bands at 89 k-points) to 19 s (bands at 320 k-points) on 4 vCPUs (AMD EPYC), summing to 47 s.", "BoltzTraP2, band interpolation and Boltzmann transport, 2 runs (5 atoms, 4 bands): 7 s (89 irreducible k-points) and 7 s (210 irreducible k-points) on 4 vCPUs (AMD EPYC).", "Together these used 4.1 vCPU-minutes."]}}